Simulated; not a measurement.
{"formula": "RbZnInBr4", "space_group": "P2_1/m", "property": "refractive index and optical absorption", "method": {"name": "r²SCAN+rVV10 by independent particles, moved to HSE06's gap, without excitons, local fields, phonons or spin–orbit coupling", "program": "dft", "known_error": "In our tests on 54 crystals with direct gaps over 1.2 eV, it missed the refractive index measured below the gap by 3% on average, while Abbe numbers were about a quarter too high, and absorption near the edge was often only half the measured."}, "notes": ["The onsets share the error of HSE06's gap. In our tests on 31 oxides and halides of Zn, Cd, Ga, In, Ge, Sn or Sb, HSE06's gap was nearly always narrower than the measured one, by 0.55 eV on average.", "Coordinates of k are in the reciprocal axes of the conventional cell.", "The remaining notes are on the crystal's structure and ground state.", "The gap of a halide in r²SCAN+rVV10 is typically 25 to 35% too narrow, by our tests."], "values": {"refractive_index_at_long_wavelengths": 1.94, "electronic_permittivity": 3.76, "refractive_index_at_589_nm": 2.01, "refractive_index_at_589_nm_by_polarisation": {"along b": 1.98, "at 32° from a": 1.99, "at 13° from c": 2.05}, "birefringence_at_long_wavelengths": 0.056, "birefringence_at_589_nm": 0.068, "abbe_number": 19, "onset_of_direct_absorption_at_1_per_μm_eV": 4.26, "onset_above_band_gap_eV": 0.29, "onset_of_direct_absorption_at_10_per_μm_eV": 4.47, "direct_absorption_at_589_nm_per_μm": 0, "efficiency_of_an_ideal_solar_cell_0.5_μm_thick_by_direct_absorption_percent": 0.0}, "structure": {"cell": {"a": 7.049, "b": 7.305, "c": 9.407, "beta": 109.04}, "sites": [["Rb", "2e", 0.2002, 0.25, 0.0324], ["Zn", "2e", 0.8023, 0.25, 0.2258], ["In", "2e", 0.2856, 0.25, 0.5746], ["Br", "2e", 0.5732, 0.25, 0.3637], ["Br", "2e", 0.6508, 0.25, 0.956], ["Br", "4f", 0.0314, 0.5054, 0.2956]], "relaxed_in": "r²SCAN+rVV10", "starting_structure": "a calculated one from the Alexandria database"}, "ground_state": {"method": "r²SCAN+rVV10", "program": "dft", "energy_above_hull_meV_per_atom": 9, "magnetic_order": "none"}, "notes_on_the_results": {"notes": ["Every transition is moved up by 0.52 eV, which makes the least direct gap 4.24 eV, as in HSE06. The band gap in HSE06 is 3.97 eV, and without phonons nothing is absorbed between the two.", "The transition across r²SCAN+rVV10's least direct gap, at the zone-boundary point k = (0, 0, 0.5), is forbidden or nearly so: its Kane energy 2|p|²/m is under 0.01 eV. The first transition at that point whose mean Kane energy is 1 eV or more lies 0.04 eV higher.", "Some polarisation reaches 1 per μm at 4.24 eV, and at 4.46 eV all of them do, a spread of 0.22 eV. The first polarisation lies at 5° from c and the last nearly perpendicular to the bc plane, 88° apart.", "Up to 11 eV, the mean ε₂, smoothed by 0.1 eV, has peaks of 5.3 at 5.4 eV, 3.9 at 6.6 eV and 4.4 at 9.0 eV."]}, "run_times": {"this_property": ["HSE06 single point with band energies (14 atoms, 18 k-points, bands at 8 k-points): 27 s on 16 vCPUs (Intel Xeon).", "r²SCAN+rVV10 single point with independent-particle optics (14 atoms, 40 k-points, 141 bands, k·p interpolation between the k-points): 94 s on 4 vCPUs (Intel Xeon).", "r²SCAN+rVV10 single point with independent-particle optics (14 atoms, 40 k-points, 1 k-point for the optics, 38 empty bands): 64 s on 4 vCPUs (Intel Xeon).", "Together these used 18 vCPU-minutes."]}}